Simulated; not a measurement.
{"formula": "La3SbO3", "space_group": "C2/m", "property": "Seebeck coefficient against doping and temperature", "of": {"carriers": "holes"}, "method": {"name": "Boltzmann equation at a constant relaxation time, on r²SCAN's bands with spin–orbit coupling", "program": "The DFT code and BoltzTraP2 26.3.1", "known_error": "In our tests on 18 doped crystals with gaps under 1 eV in r²SCAN, it missed 76 measured coefficients by 24 μV/K in the median, and nine in ten by under 100. Our checks add no k-points between the lines that a note describes, so a value can occasionally be off by several times what they show, above all where many bands cross near an edge, as in a supercell."}, "notes": ["Each mass is that of one parabolic band with as many holes and the same conductivity or Seebeck coefficient. Those are of the holes alone, and count the undoped crystal's own among them.", "While one sign of carrier conducts, the coefficient depends on how the relaxation time changes with energy, and not on its length. The second set of values has scattering in proportion to the density of states, which in doped crystals missed measurements by more, nearly always falling short, and sometimes had the wrong sign.", "The highest power factor is sought among the dopings of 10¹⁷ to 10²¹ per cm³ that give the coefficient the carriers' own sign, and leave the Fermi level within 0.5 eV of the gap.", "Doping only moves the Fermi level in the static crystal's bands, which is crude at 10²¹ per cm³. Phonon drag and polarons are left out, and whether the crystal can be so doped or so heated isn't calculated."], "caution": "Some of these results are doubtful; see the notes after them.", "values": {"net_doping_per_cm3": [1e+18, 1e+19, 1e+20, 1e+21], "seebeck_coefficient_microvolt_per_K": {"300 K": [548, 352, 175, 41], "600 K": [644, 446, 253, 69], "900 K": [551, 481, 286, 88]}, "seebeck_coefficient_with_scattering_by_density_of_states_microvolt_per_K": {"300 K": [482, 287, 114, 66], "600 K": [600, 403, 220, 93], "900 K": [596, 470, 280, 110]}, "seebeck_coefficient_by_axis_microvolt_per_K": {"best conducting": {"300 K": [551, 355, 177, 41], "600 K": [647, 449, 255, 70], "900 K": [626, 485, 288, 88]}, "second": {"300 K": [498, 300, 111, -40], "600 K": [557, 362, 164, -32], "900 K": [-399, 334, 194, -11]}, "third": {"300 K": [520, 323, 132, -46], "600 K": [571, 379, 180, -33], "900 K": [-424, 306, 205, -7]}}, "conductivity_over_relaxation_time_1e18_per_ohm_m_s": {"300 K": [0.067, 0.67, 6.5, 55], "600 K": [0.061, 0.61, 6.0, 53], "900 K": [0.094, 0.58, 5.7, 51]}, "conductivity_over_relaxation_time_by_axis_1e18_per_ohm_m_s": {"best conducting": {"300 K": [0.19, 1.9, 19, 160], "600 K": [0.18, 1.8, 18, 160], "900 K": [0.26, 1.7, 17, 150]}, "second": {"300 K": [0.0078, 0.076, 0.59, 0.81], "600 K": [0.0041, 0.04, 0.34, 0.77], "900 K": [0.012, 0.026, 0.22, 0.69]}, "third": {"300 K": [0.0033, 0.033, 0.29, 0.52], "600 K": [0.002, 0.02, 0.18, 0.48], "900 K": [0.0084, 0.015, 0.12, 0.42]}}, "undoped_seebeck_coefficient_microvolt_per_K": {"600 K": 564, "900 K": 451}, "undoped_seebeck_coefficient_with_scattering_by_density_of_states_microvolt_per_K": {"600 K": 727, "900 K": 579}, "undoped_seebeck_coefficient_by_axis_microvolt_per_K": {"best conducting": {"600 K": 902, "900 K": 635}, "second": {"600 K": -796, "900 K": -590}, "third": {"600 K": -756, "900 K": -589}}, "undoped_conductivity_over_relaxation_time_1e18_per_ohm_m_s": {"600 K": 0.0015, "900 K": 0.062}, "undoped_conductivity_over_relaxation_time_by_axis_1e18_per_ohm_m_s": {"best conducting": {"600 K": 0.0035, "900 K": 0.16}, "second": {"600 K": 0.00055, "900 K": 0.017}, "third": {"600 K": 0.00033, "900 K": 0.011}}, "undoped_carriers_of_each_sign_per_cm3": {"600 K": 1.9e+16, "900 K": 9.1e+17}, "fermi_level_below_the_valence_band_top_eV": {"300 K": [-0.1, -0.04, 0.04, 0.2], "600 K": [-0.26, -0.14, -0.01, 0.2], "900 K": [-0.4, -0.25, -0.07, 0.2]}, "conductivity_mass_in_electron_masses": {"300 K": [0.42, 0.42, 0.43, 0.51], "600 K": [0.46, 0.46, 0.47, 0.53], "900 K": [0.49, 0.49, 0.5, 0.56]}, "seebeck_mass_in_electron_masses": {"300 K": [1.5, 1.5, 1.7, 1.4], "600 K": [1.6, 1.6, 1.6, 1.2], "900 K": [1.4, 1.4, 1.4, 1.0]}, "highest_power_factor_over_relaxation_time_1e10_W_per_m_K2_s": {"300 K": 22, "600 K": 48, "900 K": 62}, "doping_at_that_power_factor_per_cm3": {"300 K": 3e+20, "600 K": 3e+20, "900 K": 4e+20}, "seebeck_coefficient_at_that_power_factor_microvolt_per_K": {"300 K": 112, "600 K": 165, "900 K": 179}, "gap_of_these_bands_eV": 0.97}, "structure": {"cell": {"a": 13.893, "b": 4.123, "c": 12.379, "beta": 118.66}, "sites": [["La", "4i", 0.1192, 0, 0.4442], ["La", "4i", 0.1279, 0, 0.8989], ["La", "4i", 0.3462, 0, 0.7933], ["Sb", "4i", 0.377, 0, 0.317], ["O", "4i", 0.064, 0, 0.2024], ["O", "4i", 0.3104, 0, 0.589], ["O", "4i", 0.3392, 0, 0.9883]], "relaxed_in": "r²SCAN", "starting_structure": "a measured one from the Crystallography Open Database"}, "ground_state": {"method": "r²SCAN", "program": "dft", "energy_above_hull_meV_per_atom": 0, "magnetic_order": "none"}, "notes_on_the_results": {"notes": ["The undoped crystal's own electrons and holes change the coefficient by 10 μV/K or more up to 10¹⁸ per cm³ at 900 K, and the second set's often at heavier doping and lower temperature too. Those values hang on the gap, and on giving electrons and holes the same relaxation time. r²SCAN usually makes a gap too narrow.", "The bands have a gap of 0.97 eV, against a gap of 1.00 eV without spin–orbit coupling. r²SCAN puts empty f bands too low and filled ones too high, so these results would be unreliable if the narrow f bands of La lay near a band edge, which this calculation doesn't tell.", "Within 0.3 eV of their top, the valence bands have maxima at Γ (one valley) and at the zone-boundary point k = (0, 0, 0.5) (one valley, 0.08 eV lower). Here k is in the reciprocal axes of the conventional cell. Valleys with a barrier of under 15 meV between them count as one. Where two bands cross, the interpolation can make the crossing look like a valley.", "The sums count the calculated bands' states within 1.2 eV of the band edges, with BoltzTraP2's limit on the Fermi function's argument (fd._FD_XMAX) set to 60. For the second set, our script finds the mean squared velocity at each energy in bins of 0.005 meV, on up to eight randomly shifted k-meshes.", "BoltzTraP2 interpolated the bands from 1,204 k-points that symmetry leaves distinct, and misses further points near the edges by about 1 meV. The crystal's lattice planes lie up to 10.9 Å apart, so each k-point near a band edge was put on a line of 12 across the zone, at right angles to those planes. As a check, the sums were repeated with lines of half as many, and with a Fourier series that is smoother from one line to the next, each time with other random shifts. That changes the given tables of Seebeck coefficients and conductivities by 2% or less, with a coefficient's size taken as at least 86 μV/K and at most 500.", "The undoped values hang on the gap, and the coefficient above all on the assumption that electrons and holes have the same relaxation time. At 600 K they hold only for a perfect crystal, since a real one's defects can outnumber so few carriers. At 300 K so few carriers cross the gap that they aren't given.", "The values without an axis are for grains of all orientations side by side. In so low a symmetry the axes are the conductivity's principal ones, which are found anew at each doping and temperature. It can conduct under 5% as well along the second and along the third as it does at best, so the coefficient there is of little use, and a few carriers of the other sign can set it.", "The remaining notes are on the crystal's structure and ground state.", "At its size, the gap in r²SCAN is typically 20 to 40% too narrow, by our tests, and can be under half the real one."]}, "run_times": {"this_property": ["r²SCAN+SOC single point with band energies, 8 runs (14 atoms, 80 k-points): from 35 s (bands at 40 k-points) to 5.6 min (bands at 171 k-points) on 16 vCPUs, summing to 17 min.", "BoltzTraP2, band interpolation and Boltzmann transport, 3 runs (14 atoms, 13 bands): from 43 s to 97 s (both of those: 1,204 irreducible k-points) on 4 vCPUs (Intel Xeon), summing to 3.6 min.", "BoltzTraP2, band interpolation and search for valleys (14 atoms, 13 bands, 698 irreducible k-points): 21 s on 4 vCPUs (AMD EPYC).", "Together these used 4.8 vCPU-hours."]}}